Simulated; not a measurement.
{"formula": "Ti2Sn3O10", "space_group": "Cmm2", "property": "spin–orbit splittings at the band edges", "method": {"name": "r²SCAN with spin–orbit coupling", "program": "dft", "known_error": "In our tests on 11 semiconductors with no atom heavier than tellurium, r²SCAN's split-off energies were typically 5% under the measured ones (in Carrier and Wei, arXiv:cond-mat/0403409), while its gaps are usually too narrow, and its spin splittings have had only one test against measurement (Sakano et al., arXiv:1205.3005)."}, "notes": ["The bands, and so the gap, were made self-consistent with spin–orbit coupling, with no atom moved.", "The remaining notes are on the crystal's structure and ground state.", "The gap in r²SCAN is typically 20 to 30% too narrow, by our tests."], "structure": {"cell": {"a": 6.634, "b": 6.643, "c": 15.552}, "sites": [["Ti", "2a", 0, 0, 0], ["Ti", "2a", 0, 0, 0.1942], ["Ti", "2a", 0, 0, 0.5923], ["Ti", "2b", 0, 0.5, 0.4989], ["Sn", "2a", 0, 0, 0.3975], ["Sn", "2a", 0, 0, 0.7962], ["Sn", "2b", 0, 0.5, 0.0977], ["Sn", "2b", 0, 0.5, 0.2973], ["Sn", "2b", 0, 0.5, 0.692], ["Sn", "2b", 0, 0.5, 0.8984], ["O", "4d", 0.297, 0, 0.1965], ["O", "4d", 0.2971, 0, 0.9987], ["O", "4d", 0.3008, 0, 0.5899], ["O", "4d", 0.3058, 0, 0.7954], ["O", "4d", 0.3085, 0, 0.4012], ["O", "4e", 0, 0.1869, 0.0973], ["O", "4e", 0, 0.1912, 0.2928], ["O", "4e", 0, 0.191, 0.6906], ["O", "4e", 0, 0.1909, 0.9018], ["O", "4e", 0, 0.1989, 0.5008]], "relaxed_in": "r²SCAN", "starting_structure": "a calculated one from the Materials Project"}, "values": {"r²SCAN_gap_without_the_coupling_eV": 2.34, "r²SCAN_gap_with_the_coupling_eV": 2.34, "valence_top_at": "Γ", "conduction_bottom_at": "Γ", "valence_spin_splitting_meV": 0, "valence_spin_splitting_coefficient_α_eV_Å": "under 0.05", "conduction_spin_splitting_meV": 0, "conduction_spin_splitting_coefficient_α_eV_Å": "under 0.05"}, "ground_state": {"method": "r²SCAN", "program": "dft", "energy_above_hull_meV_per_atom": 32, "magnetic_order": "none"}, "notes_on_the_results": {"notes": ["Without the coupling, neither edge is a threefold level that lies clear of the other bands, so no split-off energy is given.", "Spins at the valence edge: the band's two branches lie within 1 meV of each other. Near Γ they have no splitting that is linear in k, or one with a coefficient under 0.05 eV Å.", "Spins at the conduction edge: the band's two branches lie within 1 meV of each other. Near Γ they have no splitting that is linear in k, or one with a coefficient under 0.05 eV Å."]}, "run_times": {"this_property": ["r²SCAN+SOC single point with band energies (30 atoms, 32 k-points, with a search for the band edges over many further k-points): 2.6 min on 16 vCPUs (AMD EPYC)."]}}